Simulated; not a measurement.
{"formula": "Pt2GaSi", "space_group": "Pmmn", "property": "orbital make-up of the electronic states", "method": {"name": "r²SCAN, with Löwdin's projections of the states", "program": "our DFT code", "known_error": "In our tests on 61 crystals, our DFT code and VASP agreed within 0.05 eV on a centre and 1 point on a share nine times in ten, but another choice of orbitals often changes a share by 10 to 60% of itself, and typically moves a centre by 0.1 eV, or by 0.3 for an early metal's d and 0.7 for a metal's p."}, "notes": ["Our DFT code projects the states on free atoms' orbitals, made orthogonal by Löwdin's method, and our own script averages over energy, so counts and shares are approximate.", "A shell's centre is the mean energy of the middle 80% of its filled states, over all its element's atoms, and its marks are the means around their 10% and 90% points. Its count includes its share of the bonds, so a formally empty shell has one too.", "Energies are from the Fermi level, and states are counted down to −12 eV, or −17 for Ga 4s, Ga 4p and Si 3p. A shell may have gaps between its marks, so its centre is a mean and needn't be a level. Weight in a distant band can pull a mark far out, and the centre too.", "Densities of states are of both spins, and are converged to about 5%, except beside narrow peaks and in dips. Those at the Fermi level are averaged over about 0.1 eV, so beside a steep edge they take in its tail.", "The rest of the states lies in shells that aren't named, such as most elements' outer s, or in no orbital, as between the atoms. Most metals' empty p shells aren't projected on, so their neighbours' counts and shares take in part of that weight.", "These states are calculated without spin–orbit coupling, which would split Pt 5d."], "structure": {"origin_choice": 2, "cell": {"a": 3.718, "b": 5.375, "c": 6.535}, "sites": [["Pt", "4e", 0.25, 0.001, 0.2281], ["Ga", "2a", 0.25, 0.25, 0.5752], ["Si", "2b", 0.25, 0.75, 0.9119]], "relaxed_in": "r²SCAN", "starting_structure": "a calculated one from the Alexandria database"}, "values": {"filled_shells": {"Pt 5d": {"electrons_per_atom": 8.9, "centre_eV": -4.36, "lower_mark_eV": -6.8, "upper_mark_eV": -2.4}, "Ga 4s": {"electrons_per_atom": 1.3, "centre_eV": -6.72, "lower_mark_eV": -9.2, "upper_mark_eV": -1.8}, "Ga 4p": {"electrons_per_atom": 2.0, "centre_eV": -4.08, "lower_mark_eV": -8.5, "upper_mark_eV": -0.7}, "Si 3p": {"electrons_per_atom": 2.6, "centre_eV": -4.83, "lower_mark_eV": -7.9, "upper_mark_eV": -0.8}}, "states_at_the_fermi_level_per_eV_per_atom": 0.32, "mean_states_per_eV_per_atom_in_ranges_from_the_fermi_level": {"−1.5 to 0 eV": 0.29, "−0.3 to 0 eV": 0.32, "0 to 0.3 eV": 0.34, "0 to 1.5 eV": 0.35}, "shares_at_the_fermi_level_percent": {"Pt 5d": 30, "Si 3p": 29, "Ga 4p": 24, "Ga 4s": 5, "the rest": 11}, "states_at_the_fermi_level_per_eV_per_atom_of_its_element": {"Pt 5d": 0.19, "Ga 4s": 0.069, "Ga 4p": 0.31, "Si 3p": 0.37}}, "ground_state": {"method": "r²SCAN", "program": "our DFT code", "energy_above_hull_meV_per_atom": 62, "magnetic_order": "none"}, "notes_on_the_results": {"notes": ["Within 1.5 eV of the Fermi level the density of states, per eV and atom and averaged over about 0.1 eV, is highest (0.45) at +1.10 eV. Within 1.5 eV of the Fermi level it is lowest (0.25) at −0.75 eV.", "The remaining notes are on the crystal's structure and ground state.", "The crystal lies 62 meV per atom above another structure of this formula, one built by analogy with a form of Pt₂GeSi, in space group P2_1/m."]}, "run_times": {"this_property": ["Our DFT code, r²SCAN single point with density of states (8 atoms, 420 k-points, 2,160-point k-mesh for the density of states): 22 s on 16 vCPUs (Intel Xeon)."]}}